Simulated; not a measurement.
{"series": "on hydroxylated monoclinic HfO₂(001), with 7.6 bridging OH per nm²: Zr(NMe₂)₄ loses one NMe₂ after another, the first as it arrives from the gas", "what_changes": "the number of ligands already lost", "about": "These values are gathered from the members' own records, and the series may have further members that aren't given here. A pair of members is compared in the methods that have both. The methods disagree on it if two put it in opposite orders, each by more than any stated margin, and it's otherwise too close to tell if one is within that margin. Signs are counted likewise. A percentage is null where the mean size is within the margin. Agreement between methods doesn't show that they're right.", "quantities": [{"quantity": "the barrier from the lowest earlier minimum on the surface to the saddle, in eV", "methods_and_checks": ["Plane-wave PAW DFT on slabs in VASP 6.6.1, with no zero-point terms. A learned potential proposed the structures, r²SCAN+rVV10 converged them, and any other method is a single point on those. This sort of step missed our check against measurements. Against 4 measured apparent activation energies, of silanes with silica's OH and of water with Al–CH₃, with zero-point terms added, r²SCAN+rVV10 was off by 0.27 eV on average (31% of their mean size), and too low in 2. On the same structures the error was 0.26 eV (30%) in HSE06-D3(BJ), 0.28 eV (33%) in rev-vdW-DF2, 0.48 eV (56%) in RPBE. Of 5 differences over 0.3 eV between those cases, r²SCAN+rVV10 had the right sign in 3, and was off by 0.45 eV (55%) on average. One reference was measured in supercritical CO₂, and one is our slope through two measured rates. No barrier of a metal precursor, or on a nitride, was checked. As a rough test of energies, one molecule's ligand exchanges in r²SCAN+rVV10 released this share of a whole cycle's measured heat, which includes the film's condensation: 72% for Al₂O₃. These checks, and any counts of repeated searches, are from calculations in our DFT code, another code. On our DFT code's structures for 81 cases, VASP's barriers and energies differed from that code's by a mean 0.016 eV in r²SCAN+rVV10 (1.4% of their mean size), by 0.009 eV or less in HSE06-D3(BJ) and RPBE (under 1%), and by 0.031 eV in rev-vdW-DF2 (3%). In the 38 quickest of 64 cases that were repeated whole, r²SCAN+rVV10's values differed by a median 0.013 eV (1%). But three of those searches ended with another path or site, and had values up to fourfold, or 1.5 eV, apart. RPBE has no dispersion term, so can put a state that dispersion binds, as it does a large adsorbed molecule, far too high. The methods' agreement is therefore also counted without it."], "members": [{"member": "0", "note": "A path with no barrier was found."}, {"member": "1", "r²SCAN+rVV10": 0.48, "HSE06-D3(BJ)": 0.47, "rev-vdW-DF2": 0.43, "RPBE": 0.42}, {"member": "2", "note": "Its own record lists a doubt. Its step draws two distant sites together, and its energies may be far lower at a closer pair.", "r²SCAN+rVV10": 0.81, "HSE06-D3(BJ)": 0.77, "rev-vdW-DF2": 0.64, "RPBE": 0.2}], "agreement": {"margin": 0.03, "all methods but RPBE": {"on_each_member's_sign": {"agree": 2, "disagree": 0}, "on_each_pair's_order": {"agree": 1, "disagree": 0}}, "all methods": {"on_each_member's_sign": {"agree": 2, "disagree": 0}, "on_each_pair's_order": {"agree": 0, "disagree": 1}}, "HSE06-D3(BJ) against r²SCAN+rVV10": {"on_each_member's_sign": {"agree": 2, "disagree": 0}, "on_each_pair's_order": {"agree": 1, "disagree": 0}, "mean_difference": -0.025, "mean_absolute_difference_as_percent_of_the_mean_size": 3.9, "mean_absolute_difference_in_changes_between_members_as_percent_of_their_mean_size": 9.1}, "rev-vdW-DF2 against r²SCAN+rVV10": {"on_each_member's_sign": {"agree": 2, "disagree": 0}, "on_each_pair's_order": {"agree": 1, "disagree": 0}, "mean_difference": -0.11, "mean_absolute_difference_as_percent_of_the_mean_size": 17.1, "mean_absolute_difference_in_changes_between_members_as_percent_of_their_mean_size": 36.4}, "RPBE against r²SCAN+rVV10": {"on_each_member's_sign": {"agree": 2, "disagree": 0}, "on_each_pair's_order": {"agree": 0, "disagree": 1}, "mean_difference": -0.335, "mean_absolute_difference_as_percent_of_the_mean_size": 51.9, "mean_absolute_difference_in_changes_between_members_as_percent_of_their_mean_size": 166.7}}}, {"quantity": "the largest rise on the whole way from the reactants to the products, any desorption included, in eV", "methods_and_checks": ["Plane-wave PAW DFT on slabs in VASP 6.6.1, with no zero-point terms. A learned potential proposed the structures, r²SCAN+rVV10 converged them, and any other method is a single point on those. This sort of step missed our check against measurements. Against 4 measured apparent activation energies, of silanes with silica's OH and of water with Al–CH₃, with zero-point terms added, r²SCAN+rVV10 was off by 0.27 eV on average (31% of their mean size), and too low in 2. On the same structures the error was 0.26 eV (30%) in HSE06-D3(BJ), 0.28 eV (33%) in rev-vdW-DF2, 0.48 eV (56%) in RPBE. Of 5 differences over 0.3 eV between those cases, r²SCAN+rVV10 had the right sign in 3, and was off by 0.45 eV (55%) on average. One reference was measured in supercritical CO₂, and one is our slope through two measured rates. No barrier of a metal precursor, or on a nitride, was checked. As a rough test of energies, one molecule's ligand exchanges in r²SCAN+rVV10 released this share of a whole cycle's measured heat, which includes the film's condensation: 72% for Al₂O₃. These checks, and any counts of repeated searches, are from calculations in our DFT code, another code. On our DFT code's structures for 81 cases, VASP's barriers and energies differed from that code's by a mean 0.016 eV in r²SCAN+rVV10 (1.4% of their mean size), by 0.009 eV or less in HSE06-D3(BJ) and RPBE (under 1%), and by 0.031 eV in rev-vdW-DF2 (3%). In the 38 quickest of 64 cases that were repeated whole, r²SCAN+rVV10's values differed by a median 0.013 eV (1%). But three of those searches ended with another path or site, and had values up to fourfold, or 1.5 eV, apart. RPBE has no dispersion term, so can put a state that dispersion binds, as it does a large adsorbed molecule, far too high. The methods' agreement is therefore also counted without it."], "members": [{"member": "0", "note": "A path with no barrier was found. The rise from the adsorbed complex is unknown."}, {"member": "1", "r²SCAN+rVV10": 1.26, "HSE06-D3(BJ)": 1.21, "rev-vdW-DF2": 1.13, "RPBE": 0.42}, {"member": "2", "note": "Its own record lists a doubt. Its step draws two distant sites together, and its energies may be far lower at a closer pair.", "r²SCAN+rVV10": 1.2, "HSE06-D3(BJ)": 1.18, "rev-vdW-DF2": 1.08, "RPBE": 0.22}], "agreement": {"margin": 0.03, "all methods but RPBE": {"on_each_member's_sign": {"agree": 2, "disagree": 0}, "on_each_pair's_order": {"agree": 0, "disagree": 0, "too_close_to_tell": 1}}, "all methods": {"on_each_member's_sign": {"agree": 2, "disagree": 0}, "on_each_pair's_order": {"agree": 0, "disagree": 0, "too_close_to_tell": 1}}, "HSE06-D3(BJ) against r²SCAN+rVV10": {"on_each_member's_sign": {"agree": 2, "disagree": 0}, "on_each_pair's_order": {"agree": 0, "disagree": 0, "too_close_to_tell": 1}, "mean_difference": -0.035, "mean_absolute_difference_as_percent_of_the_mean_size": 2.8, "mean_absolute_difference_in_changes_between_members_as_percent_of_their_mean_size": 50.0}, "rev-vdW-DF2 against r²SCAN+rVV10": {"on_each_member's_sign": {"agree": 2, "disagree": 0}, "on_each_pair's_order": {"agree": 1, "disagree": 0}, "mean_difference": -0.125, "mean_absolute_difference_as_percent_of_the_mean_size": 10.2, "mean_absolute_difference_in_changes_between_members_as_percent_of_their_mean_size": 16.7}, "RPBE against r²SCAN+rVV10": {"on_each_member's_sign": {"agree": 2, "disagree": 0}, "on_each_pair's_order": {"agree": 1, "disagree": 0}, "mean_difference": -0.91, "mean_absolute_difference_as_percent_of_the_mean_size": 74.0, "mean_absolute_difference_in_changes_between_members_as_percent_of_their_mean_size": 233.3}}}, {"quantity": "the reaction energy, in eV", "methods_and_checks": ["Plane-wave PAW DFT on slabs in VASP 6.6.1, with no zero-point terms. A learned potential proposed the structures, r²SCAN+rVV10 converged them, and any other method is a single point on those. This sort of step missed our check against measurements. Against 4 measured apparent activation energies, of silanes with silica's OH and of water with Al–CH₃, with zero-point terms added, r²SCAN+rVV10 was off by 0.27 eV on average (31% of their mean size), and too low in 2. On the same structures the error was 0.26 eV (30%) in HSE06-D3(BJ), 0.28 eV (33%) in rev-vdW-DF2, 0.48 eV (56%) in RPBE. Of 5 differences over 0.3 eV between those cases, r²SCAN+rVV10 had the right sign in 3, and was off by 0.45 eV (55%) on average. One reference was measured in supercritical CO₂, and one is our slope through two measured rates. No barrier of a metal precursor, or on a nitride, was checked. As a rough test of energies, one molecule's ligand exchanges in r²SCAN+rVV10 released this share of a whole cycle's measured heat, which includes the film's condensation: 72% for Al₂O₃. These checks, and any counts of repeated searches, are from calculations in our DFT code, another code. On our DFT code's structures for 81 cases, VASP's barriers and energies differed from that code's by a mean 0.016 eV in r²SCAN+rVV10 (1.4% of their mean size), by 0.009 eV or less in HSE06-D3(BJ) and RPBE (under 1%), and by 0.031 eV in rev-vdW-DF2 (3%). In the 38 quickest of 64 cases that were repeated whole, r²SCAN+rVV10's values differed by a median 0.013 eV (1%). But three of those searches ended with another path or site, and had values up to fourfold, or 1.5 eV, apart. RPBE has no dispersion term, so can put a state that dispersion binds, as it does a large adsorbed molecule, far too high. The methods' agreement is therefore also counted without it."], "members": [{"member": "0", "note": "Its own record lists a doubt.", "r²SCAN+rVV10": -2.87, "HSE06-D3(BJ)": -3.03, "rev-vdW-DF2": -2.47, "RPBE": -0.43}, {"member": "1", "r²SCAN+rVV10": 0.53, "HSE06-D3(BJ)": 0.45, "rev-vdW-DF2": 0.4, "RPBE": -0.65}, {"member": "2", "note": "Its own record lists a doubt. Its step draws two distant sites together, and its energies may be far lower at a closer pair.", "r²SCAN+rVV10": 0.87, "HSE06-D3(BJ)": 0.78, "rev-vdW-DF2": 0.59, "RPBE": -0.92}], "agreement": {"margin": 0.03, "all methods but RPBE": {"on_each_member's_sign": {"agree": 3, "disagree": 0}, "on_each_pair's_order": {"agree": 3, "disagree": 0}}, "all methods": {"on_each_member's_sign": {"agree": 1, "disagree": 2}, "on_each_pair's_order": {"agree": 0, "disagree": 3}}, "HSE06-D3(BJ) against r²SCAN+rVV10": {"on_each_member's_sign": {"agree": 3, "disagree": 0}, "on_each_pair's_order": {"agree": 3, "disagree": 0}, "mean_difference": -0.11, "mean_absolute_difference_as_percent_of_the_mean_size": 7.7, "mean_absolute_difference_in_changes_between_members_as_percent_of_their_mean_size": 2.1}, "rev-vdW-DF2 against r²SCAN+rVV10": {"on_each_member's_sign": {"agree": 3, "disagree": 0}, "on_each_pair's_order": {"agree": 3, "disagree": 0}, "mean_difference": -0.00333, "mean_absolute_difference_as_percent_of_the_mean_size": 19.0, "mean_absolute_difference_in_changes_between_members_as_percent_of_their_mean_size": 18.2}, "RPBE against r²SCAN+rVV10": {"on_each_member's_sign": {"agree": 1, "disagree": 2}, "on_each_pair's_order": {"agree": 0, "disagree": 3}, "mean_difference": -0.177, "mean_absolute_difference_as_percent_of_the_mean_size": 126.7, "mean_absolute_difference_in_changes_between_members_as_percent_of_their_mean_size": 113.1}}}]}